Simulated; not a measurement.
{"formula": "CsAg2IrCl8", "space_group": "P-1", "property": "orbital make-up of the electronic states", "method": {"name": "r²SCAN+rVV10, with Löwdin's projections of the states", "program": "our DFT code", "known_error": "In our tests on 61 crystals, our DFT code and VASP agreed within 0.05 eV on a centre and 1 point on a share nine times in ten, but another choice of orbitals often changes a share by 10 to 60% of itself, and typically moves a centre by 0.1 eV, or by 0.3 for an early metal's d and 0.7 for a metal's p."}, "notes": ["Our DFT code projects the states on free atoms' orbitals, made orthogonal by Löwdin's method, and our own script averages over energy, so counts and shares are approximate.", "A shell's centre is the mean energy of the middle 80% of its filled states, over all its element's atoms, and its marks are the means around their 10% and 90% points. Its count includes its share of the bonds, so a formally empty shell has one too.", "Energies are from the Fermi level, and states are counted down to −12 eV, or −17 for Cs 5p and Cl 3p. A shell may have gaps between its marks, so its centre is a mean and needn't be a level. Weight in a distant band can pull a mark far out, and the centre too.", "Densities of states are of both spins, and are converged to about 5%, except beside narrow peaks and in dips. Those at the Fermi level are averaged over about 0.1 eV, so beside a steep edge they take in its tail.", "The empty d shell of Cs isn't projected on, though those of Ca, Sr and Ba are. So the other atoms' figures take in part of that weight, and can read up to about a fifth higher than they would beside one of those three.", "The rest of the states lies in shells that aren't named, such as most elements' outer s, or in no orbital, as between the atoms. Most metals' empty p shells aren't projected on, so their neighbours' counts and shares take in part of that weight.", "These states are calculated without spin–orbit coupling, which would split Cs 5p and Ir 5d.", "The remaining notes are on the crystal's structure and ground state.", "Without a U, r²SCAN+rVV10 can turn an insulating oxide or halide with moments into a metal.", "The magnetic orders were compared without spin–orbit coupling, which is strong on Ir, and can change which is lowest.", "r²SCAN+rVV10 can give a metal moments that are too large, or that the real one lacks, and can choose the wrong order."], "caution": "The crystal's structure or ground state is in some doubt; see the notes after the results.", "structure": {"cell": {"a": 6.304, "b": 6.52, "c": 8.004, "alpha": 75.8, "beta": 84.73, "gamma": 90.98}, "sites": [["Cs", "1a", 0, 0, 0], ["Ag", "2i", 0.4434, 0.5031, 0.2195], ["Ir", "1g", 0, 0.5, 0.5], ["Cl", "2i", 0.0872, 0.5361, 0.7698], ["Cl", "2i", 0.254, 0.7662, 0.3666], ["Cl", "2i", 0.2624, 0.2542, 0.4992], ["Cl", "2i", 0.4906, 0.2205, 0.0612]], "relaxed_in": "r²SCAN+rVV10", "starting_structure": "a calculated one from the Alexandria database"}, "values": {"filled_shells": {"Cs 5p": {"electrons_per_atom": 6.0, "centre_eV": -6.88, "lower_mark_eV": -6.9, "upper_mark_eV": -6.4}, "Ag 4d": {"electrons_per_atom": 9.7, "centre_eV": -2.97, "lower_mark_eV": -4.5, "upper_mark_eV": -1.2}, "Ir 5d": {"electrons_per_atom": 7.2, "centre_eV": -2.94, "lower_mark_eV": -5.3, "upper_mark_eV": -0.3}, "Cl 3p": {"electrons_per_atom": 5.4, "centre_eV": -2.83, "lower_mark_eV": -5.1, "upper_mark_eV": -0.9}}, "states_at_the_fermi_level_per_eV_per_atom": 0.41, "mean_states_per_eV_per_atom_in_ranges_from_the_fermi_level": {"−1.5 to 0 eV": 0.82, "−0.3 to 0 eV": 0.78, "0 to 0.3 eV": 0.35, "0 to 1.5 eV": 0.11}, "shares_at_the_fermi_level_percent": {"Cl 3p": 51, "Ir 5d": 24, "Ag 4d": 23, "the rest": 2}, "states_at_the_fermi_level_per_eV_per_atom_of_its_element": {"Ag 4d": 0.56, "Ir 5d": 1.17, "Cl 3p": 0.31}}, "ground_state": {"method": "r²SCAN+rVV10", "program": "our DFT code", "energy_above_hull_meV_per_atom": 45, "magnetic_order": "ferromagnetic", "kind_of_order_is_decided_in_this_method": false}, "notes_on_the_results": {"notes": ["Within 1.5 eV of the Fermi level the density of states, per eV and atom and averaged over about 0.1 eV, is highest (1.45) at −1.45 eV. Within 1.5 eV of the Fermi level it is lowest (0.000) at +1.45 eV.", "The remaining notes are on the crystal's structure and ground state.", "The magnetic order is undecided, since the lowest states are too close to rank with confidence.", "Spin–orbit coupling takes the ground state's density of states at the Fermi level from 0.41 to 0.51 per eV per atom."]}, "run_times": {"this_property": ["Our DFT code, r²SCAN+rVV10 single point with density of states (12 atoms, 180 k-points, 1,089-point k-mesh for the density of states, spin-polarised): 6.8 min on 16 vCPUs (Intel Xeon)."]}}